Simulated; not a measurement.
{"material": "amorphous Ta₃₇Si₃₅Zr₂₈ oxide", "family": "amorphous high-κ oxides", "design": {"base": "Zr", "second": "Si", "second_percent": 35, "third": "Ta", "third_percent": 37, "fourth": null, "fourth_percent": 0, "nitrogen": 0}, "nominal_atomic_percent": {"O": 68.6, "Si": 10.99, "Ta": 11.62, "Zr": 8.79}, "method": "One cell of this glass, which learned potentials quenched from the melt and DFT then relaxed. One cell's values scatter about the glass's. Springs kept the hot anions from pairing. So fast a quench leaves more disorder than a real glass has, and the composition may really crystallise or unmix. VASP then calculated the cells in r²SCAN+rVV10 at one k-point, without spin. A cell counts as relaxed if no force is over 0.15 eV/Å. A learned potential proposes how the ions follow a strain or a field, and directions in which it slides are pinned. That can leave one cell's modulus a fifth too high. The moduli are Voigt's averages, an upper bound. Neighbours are counted within 1.32 times the cation's usual distance to its three nearest anions, and their means are over the cations. The mean bond length averages each kind of bond's median. The formation energy is from the elements' crystals and molecules, whose runs had their own cutoff and k-meshes, with no correction. The electrons' responses are plain r²SCAN's. The spectrum is of independent electrons on a finer mesh, with the empty bands raised by HSE06's shift. Tauc's line is fitted where α is 30,000 to 200,000 per cm, and no gap is given where it ends well below the cells' lowest transitions. The index is at 633 nm, from ε∞ in a finite field, with that spectrum's dispersion.", "check_against_measurements": {"summary": "Against measurements on dense films and bulk glasses of oxides and oxynitrides, this method's mean error, and its root-mean-square error in a change, were: density 1% low and 5% (45 cases); Young's modulus 18% low and 21% (29 cases); index 1% high and 3% (34 cases); dielectric constant κ 3% low and 37% (76 cases); Tauc gap 13% low and 23% (31 cases, and 1 with no value). Over amorphous materials of all sorts, they were 1% high and 2% for 50 bond lengths, and 1% high and 13% for 53 coordination numbers. No formation energy or thermal conductivity was compared.", "properties": {"density": {"bar": "met", "least_change_taken_as_resolved": "12%"}, "Young's modulus": {"bar": "missed, with an error in a change of 21% (23% among films), against a bar of 11% and 64% for predicting no change", "least_change_taken_as_resolved": "26%"}, "refractive index": {"bar": "missed, with an error in a change of 4.1% among films, against a bar of 3.5% and 19% for predicting no change", "least_change_taken_as_resolved": "7%"}, "dielectric constant κ": {"bar": "missed, with an error in a change of 37% (45% among films), against a bar of 15% and 90% for predicting no change", "least_change_taken_as_resolved": "57%"}, "Tauc gap": {"bar": "missed, with an error in a change of 23%, against a bar of 9% and 39% for predicting no change", "least_change_taken_as_resolved": "26%"}, "mean bond length": {"bar": "missed, with an error in a change of 2.7% among films, against a bar of 2% and 22% for predicting no change", "least_change_taken_as_resolved": "4%"}, "mean coordination number": {"bar": "missed, with an error in a change of 13% (15% among films), against a bar of 10% and 69% for predicting no change", "least_change_taken_as_resolved": "17%"}}}, "atoms_in_the_cell": {"O": 70, "Si": 11, "Ta": 12, "Zr": 9}, "density_g_per_cm3": 5.189, "mean_coordination": 5.031, "mean_bond_length_angstrom": 1.906, "formation_energy_ev_per_atom": -3.141, "static_dielectric_constant": 12.072, "refractive_index": 1.894, "tauc_gap_ev": 5.146, "electronic_dielectric_constant": 3.479, "hse06_gap_between_levels_at_gamma_ev": 5.135, "failures": ["It gave no elastic constants. They came out unstable, which this method's noise can cause."], "structure_from_the_learned_potential": {"cubic_cell_side_angstrom": 11.178, "positions_angstrom": {"O": [[3.409, 5.103, 10.665], [5.869, 6.645, 6.753], [4.561, 9.325, 8.575], [7.564, 10.299, 4.31], [9.298, 3.703, 7.311], [4.532, 0.227, 2.407], [6.745, 1.431, 1.049], [10.151, 2.059, 9.382], [7.466, 7.595, 4.529], [7.97, 7.57, 2.051], [7.221, 5.287, 9.113], [0.662, 7.891, 2.215], [8.907, 4.508, 4.633], [3.757, 2.348, 8.637], [1.575, 9.638, 4.272], [6.234, 0.419, 7.936], [5.286, 8.924, 3.012], [3.159, 7.536, 0.078], [5.46, 3.688, 10.299], [8.393, 0.871, 6.106], [2.327, 10.033, 1.546], [9.264, 4.944, 2.067], [4.264, 2.449, 5.941], [8.662, 0.378, 10.861], [7.688, 2.837, 9.128], [0.418, 6.001, 0.213], [11.17, 8.239, 5.8], [3.247, 2.813, 1.291], [5.281, 3.176, 2.96], [2.716, 10.682, 9.898], [3.607, 0.14, 7.024], [10.76, 10.901, 5.672], [1.425, 4.634, 1.838], [1.073, 10.117, 7.585], [10.602, 2.76, 1.365], [1.647, 3.099, 10.295], [7.424, 10.146, 1.516], [9.958, 9.81, 3.299], [8.547, 9.382, 6.576], [8.73, 7.106, 10.628], [3.058, 7.494, 3.127], [5.687, 6.743, 0.115], [11.121, 5.008, 6.089], [2.868, 4.291, 7.038], [2.024, 6.097, 5.149], [2.65, 7.476, 7.603], [0.088, 0.196, 10.865], [10.008, 6.947, 3.875], [3.881, 5.134, 2.164], [7.287, 8.056, 8.498], [5.736, 0.452, 5.242], [4.538, 5.585, 4.51], [0.562, 5.826, 8.676], [10.54, 7.97, 8.125], [0.592, 8.558, 10.537], [5.578, 3.863, 7.677], [2.673, 3.406, 3.855], [6.03, 9.104, 6.432], [8.753, 6.205, 6.604], [3.256, 0.263, 4.58], [1.38, 1.889, 6.174], [0.015, 3.112, 4.145], [3.884, 8.06, 5.444], [4.334, 1.427, 10.959], [9.784, 4.483, 9.894], [4.79, 6.749, 9.039], [6.635, 5.367, 2.996], [8.789, 1.8, 3.264], [9.82, 10.713, 8.698], [6.108, 10.695, 10.471]], "Si": [[2.756, 3.925, 2.373], [5.162, 4.819, 3.213], [3.395, 6.779, 4.583], [4.097, 3.305, 7.302], [4.218, 6.535, 10.546], [4.275, 0.854, 5.722], [9.959, 0.542, 9.949], [6.436, 3.858, 9.046], [7.225, 0.034, 0.306], [9.497, 4.823, 6.144], [9.226, 3.318, 8.884]], "Ta": [[7.428, 7.615, 6.498], [8.398, 6.176, 3.22], [7.09, 9.018, 2.991], [5.01, 1.753, 1.647], [10.452, 9.647, 7.256], [11.139, 8.521, 3.84], [7.048, 6.925, 9.926], [4.471, 7.916, 7.394], [3.526, 3.154, 10.402], [6.978, 10.842, 6.444], [9.819, 3.31, 2.994], [1.467, 10.097, 11.049]], "Zr": [[1.646, 11.14, 5.974], [0.134, 3.998, 0.004], [3.382, 9.757, 3.236], [10.648, 6.933, 9.89], [4.613, 0.038, 9.164], [1.563, 3.728, 5.489], [9.221, 0.249, 4.421], [0.936, 6.738, 6.974], [1.992, 6.668, 1.449]]}}, "structure_relaxed_by_dft": {"cubic_cell_side_angstrom": 11.227, "positions_angstrom": {"O": [[3.42, 5.147, 10.705], [5.893, 6.673, 6.799], [4.565, 9.39, 8.575], [7.62, 10.34, 4.324], [9.314, 3.708, 7.336], [4.52, 0.263, 2.393], [6.765, 1.43, 1.035], [10.116, 1.946, 9.296], [7.492, 7.626, 4.562], [7.983, 7.605, 2.073], [7.254, 5.316, 9.191], [0.68, 7.928, 2.236], [8.961, 4.54, 4.664], [3.761, 2.395, 8.661], [1.594, 9.703, 4.285], [6.267, 0.402, 7.964], [5.287, 8.995, 3.078], [3.232, 7.583, 0.121], [5.458, 3.722, 10.35], [8.452, 0.833, 6.129], [2.289, 10.111, 1.542], [9.298, 4.978, 2.1], [4.333, 2.456, 5.977], [8.664, 0.32, 10.891], [7.686, 2.851, 9.164], [0.438, 6.061, 0.217], [0.039, 8.265, 5.82], [3.273, 2.873, 1.276], [5.291, 3.224, 2.945], [2.735, 10.766, 9.928], [3.619, 0.162, 7.05], [10.821, 10.931, 5.692], [1.44, 4.683, 1.859], [1.077, 10.165, 7.609], [10.662, 2.802, 1.398], [1.632, 3.147, 10.353], [7.4, 10.173, 1.526], [10.013, 9.844, 3.319], [8.596, 9.391, 6.588], [8.814, 7.108, 10.672], [3.062, 7.553, 3.159], [5.745, 6.706, 0.151], [11.169, 5.018, 6.132], [2.89, 4.311, 7.028], [2.023, 6.139, 5.174], [2.668, 7.473, 7.669], [0.051, 0.186, 10.881], [10.041, 7.008, 3.898], [3.892, 5.194, 2.174], [7.362, 8.052, 8.537], [5.762, 0.421, 5.274], [4.54, 5.627, 4.522], [0.559, 5.841, 8.739], [10.626, 7.978, 8.131], [0.665, 8.602, 10.561], [5.591, 3.914, 7.728], [2.688, 3.444, 3.866], [6.083, 9.13, 6.475], [8.806, 6.23, 6.636], [3.282, 0.274, 4.6], [1.422, 1.898, 6.157], [0.021, 3.125, 4.163], [3.903, 8.078, 5.506], [4.34, 1.463, 10.992], [9.836, 4.389, 9.944], [4.847, 6.833, 9.124], [6.659, 5.408, 3.031], [8.825, 1.817, 3.293], [9.838, 10.633, 8.753], [6.091, 10.736, 10.525]], "Si": [[2.776, 3.966, 2.38], [5.178, 4.861, 3.227], [3.397, 6.823, 4.606], [4.125, 3.334, 7.321], [4.272, 6.561, 10.622], [4.305, 0.861, 5.745], [9.952, 0.477, 9.959], [6.452, 3.896, 9.105], [7.223, 0.018, 0.31], [9.538, 4.839, 6.186], [9.243, 3.271, 8.905]], "Ta": [[7.468, 7.64, 6.552], [8.428, 6.216, 3.255], [7.1, 9.055, 3.026], [5.024, 1.789, 1.626], [10.512, 9.663, 7.262], [11.209, 8.555, 3.859], [7.106, 6.957, 10.008], [4.483, 7.938, 7.436], [3.52, 3.187, 10.433], [7.016, 10.87, 6.471], [9.854, 3.337, 3.028], [1.472, 10.179, 11.071]], "Zr": [[1.667, 11.182, 5.99], [0.132, 4.052, 0.032], [3.378, 9.845, 3.215], [10.738, 7.017, 9.936], [4.627, 0.043, 9.193], [1.566, 3.748, 5.501], [9.284, 0.247, 4.432], [0.944, 6.746, 7.022], [2.021, 6.708, 1.45]]}}, "run_times": ["melt and quench on the learned potential PET-MAD-S 1.6 (with VASP's single points, to correct its pressure), 6 runs (102 atoms): 6,924 to 9,572 s each on 4 vCPUs (AMD EPYC).", "r²SCAN+rVV10 relaxation in VASP, 6 runs (102 atoms): 489 to 3,442 s each on 16 vCPUs (AMD EPYC, Intel Xeon).", "r²SCAN response to a field in VASP, 4 runs (102 atoms): 1,768 to 2,749 s each on 16 vCPUs (AMD EPYC).", "r²SCAN+rVV10 force constants in VASP, 4 runs (102 atoms): 648 to 888 s each on 16 vCPUs (AMD EPYC).", "r²SCAN+rVV10 elastic constants in VASP, 5 runs (102 atoms): 842 to 1,259 s each on 16 vCPUs (AMD EPYC, Intel Xeon).", "HSE06 levels in VASP, 4 runs (102 atoms): 282 to 331 s each on 16 vCPUs (AMD EPYC).", "r²SCAN optical spectrum in VASP, 4 runs (102 atoms): 695 to 984 s each on 16 vCPUs (AMD EPYC).", "r²SCAN+rVV10 elastic constants in VASP, with no result: 1,198 s on 16 vCPUs (AMD EPYC).", "r²SCAN response to a field in VASP (again, by damped steps, as the Born charges had missed their sum rule) (102 atoms): 3,626 s on 16 vCPUs (AMD EPYC)."]}